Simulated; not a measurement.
{"formula": "ZnFe3(P2O7)2", "space_group": "P2_1/c", "property": "electric field gradients and quadrupole couplings", "method": {"name": "r²SCAN+U (U = 2.5 eV on Fe)", "program": "dft", "known_error": "In our tests on 74 crystals, none a known magnet or with a U, 83 quadrupole couplings lay typically 10% from the measured ones, but small ones can be far off, and in four salts with nearly degenerate d orbitals Fe's Mössbauer splittings were mostly 1.6 to 3 times too large."}, "notes": ["The gradients are for atoms at rest. Vzz is the tensor's principal value of largest size. A coupling is the size of eQVzz/h, for the isotope's tabulated quadrupole moment Q (Stone, IAEA, INDC(NDS)-0833, 2021). A site's number counts its element's sites in the structure's order.", "The gradients are those of the magnetic state, whose order, uneven filling of the orbitals or slight distortion can give a site a gradient or an asymmetry that the structure's symmetry forbids. Where it makes a site's atoms differ, the largest is given. An NQR line leaves out the hyperfine field of that order, which would split it.", "The remaining notes are on the crystal's structure and ground state.", "In our tests on oxides, the gap in r²SCAN with a U missed measured ones by 0.5 eV on average, and was about as often too wide as too narrow.", "r²SCAN+U can choose the wrong magnetic order, or give one to a crystal that really has none."], "caution": "Some of these results are doubtful; see the notes after them.", "values": {"sites": {"Zn": {"Vzz_1e21_V_per_m2": -3.78, "asymmetry": 0.86, "Vzz_axis": "at 15° to its shortest bond (to O)", "isotope": "67Zn", "quadrupole_coupling_size_MHz": 11.2, "highest_NQR_line_MHz": 3.02}, "Fe1": {"Vzz_1e21_V_per_m2": 12.1, "asymmetry": 0.51}, "Fe2": {"Vzz_1e21_V_per_m2": 16.1, "asymmetry": 0.38}, "P1": {"Vzz_1e21_V_per_m2": 6.61, "asymmetry": 0.5}, "P2": {"Vzz_1e21_V_per_m2": 5.66, "asymmetry": 0.22}, "O1": {"Vzz_1e21_V_per_m2": 8.72, "asymmetry": 0.75, "isotope": "17O", "quadrupole_coupling_size_MHz": 5.4, "highest_NQR_line_MHz": 1.49}, "O2": {"Vzz_1e21_V_per_m2": 8.46, "asymmetry": 0.32, "isotope": "17O", "quadrupole_coupling_size_MHz": 5.24, "highest_NQR_line_MHz": 1.54}, "O3": {"Vzz_1e21_V_per_m2": 13.4, "asymmetry": 0.35, "isotope": "17O", "quadrupole_coupling_size_MHz": 8.32, "highest_NQR_line_MHz": 2.44}, "O4": {"Vzz_1e21_V_per_m2": 7.77, "asymmetry": 0.37, "isotope": "17O", "quadrupole_coupling_size_MHz": 4.81, "highest_NQR_line_MHz": 1.41}, "O5": {"Vzz_1e21_V_per_m2": 9.13, "asymmetry": 0.86, "isotope": "17O", "quadrupole_coupling_size_MHz": 5.65, "highest_NQR_line_MHz": 1.53}, "O6": {"Vzz_1e21_V_per_m2": 8.64, "asymmetry": 0.78, "isotope": "17O", "quadrupole_coupling_size_MHz": 5.35, "highest_NQR_line_MHz": 1.47}, "O7": {"Vzz_1e21_V_per_m2": 10.4, "asymmetry": 0.68, "isotope": "17O", "quadrupole_coupling_size_MHz": 6.44, "highest_NQR_line_MHz": 1.8}}}, "structure": {"cell": {"a": 7.194, "b": 7.413, "c": 9.64, "beta": 112.11}, "sites": [["Zn", "2a", 0, 0, 0], ["Fe", "2b", 0.5, 0, 0], ["Fe", "4e", 0.3145, 0.1325, 0.4837], ["P", "4e", 0.076, 0.0874, 0.7013], ["P", "4e", 0.3568, 0.7036, 0.1871], ["O", "4e", 0.1324, 0.2337, 0.6141], ["O", "4e", 0.1428, 0.5525, 0.8396], ["O", "4e", 0.1515, 0.6023, 0.161], ["O", "4e", 0.1838, 0.1092, 0.8735], ["O", "4e", 0.2933, 0.6175, 0.6053], ["O", "4e", 0.4725, 0.5882, 0.1178], ["O", "4e", 0.4638, 0.71, 0.3581]], "relaxed_in": "r²SCAN+U (U = 2.5 eV on Fe)", "starting_structure": "a calculated one from the Materials Project"}, "ground_state": {"method": "r²SCAN+U", "program": "dft", "energy_above_hull_meV_per_atom": 50, "magnetic_order": "ferrimagnetic", "kind_of_order_is_decided_in_this_method": false}, "notes_on_the_results": {"notes": ["Where the asymmetry is near 1, Vzz's sign and axis say little.", "The remaining notes are on the crystal's structure and ground state.", "The magnetic order is undecided, since the lowest states are too close to rank with confidence.", "The electrons with a U may settle in several states, and this is the lowest that a search found in this cell."]}, "run_times": {"this_property": ["r²SCAN+U single point with electric field gradients (44 atoms, 100 k-points, spin-polarised): 1.9 min on 16 vCPUs (AMD EPYC)."]}}